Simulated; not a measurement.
{"formula": "Ba4SnP4", "space_group": "P4_2/nmc", "property": "effective masses", "method": {"name": "r²SCAN+rVV10 without spin–orbit coupling or phonons, as the bare bands' conductivity masses, averaged over each edge's carriers at 300 K", "program": "The DFT code and BoltzTraP2 26.3.1", "known_error": "In our tests against HSE06 with spin–orbit coupling, r²SCAN's mean masses were 8% off for the electrons of 12 semiconductors and 13% off for the holes of nine, which were mostly too light."}, "notes": ["A carrier's mass is the harmonic mean over directions.", "The distance to the next band is the least at one k-point, among the states within 0.1 eV of the edge.", "Spin–orbit coupling splits a degenerate valence top, and can make the holes' density-of-states mass lighter.", "Coordinates of k are in the reciprocal axes of the conventional cell."], "caution": "The crystal's structure or ground state is in some doubt; see the notes after the results.", "values": {"electron_mass_mₑ": 0.78, "electron_masses_by_direction_mₑ": {"in the ab plane": 0.59, "along c": 2.3}, "electron_density_of_states_mass_mₑ": 1.3, "effective_density_of_conduction_states_at_300_K_per_cm3": 3.6e+19, "conduction_bottom_at": "near k = (0, 0, 0.12)", "distance_to_the_next_conduction_band_eV": 0.48, "hole_mass_mₑ": 1.2, "hole_masses_by_direction_mₑ": {"in the ab plane": 0.85, "along c": 3.9}, "hole_density_of_states_mass_mₑ": 2.1, "effective_density_of_valence_states_at_300_K_per_cm3": 7.5e+19, "valence_top_at": "Γ", "distance_to_the_next_valence_band_eV": 0.0}, "structure": {"origin_choice": 2, "cell": {"a": 9.259, "c": 6.888}, "sites": [["Ba", "8g", 0.25, 0.021, 0.5767], ["Sn", "2a", 0.75, 0.25, 0.75], ["P", "8g", 0.25, 0.5231, 0.0434]], "relaxed_in": "r²SCAN+rVV10", "starting_structure": "a calculated one from the Alexandria database"}, "ground_state": {"method": "r²SCAN+rVV10", "program": "dft", "energy_above_hull_meV_per_atom": 32, "magnetic_order": "none"}, "notes_on_the_results": {"notes": ["The conduction band comes within 0.02 eV of its bottom at Γ too.", "Two bands meet at the valence top.", "The remaining notes are on the crystal's structure and ground state.", "At its size, the gap in r²SCAN+rVV10 is typically 20 to 40% too narrow, by our tests, and can be under half the real one."]}, "run_times": {"this_property": ["r²SCAN+rVV10 single point with band energies, 6 runs (18 atoms, 54 k-points): from 9 s (bands at 18 k-points) to 39 s (bands at 320 k-points) on 16 vCPUs (AMD EPYC), summing to 2.8 min.", "r²SCAN+rVV10 single point with band energies (18 atoms, 54 k-points, bands at 1 k-point): 19 s on 4 vCPUs (AMD EPYC).", "BoltzTraP2, band interpolation and Boltzmann transport (18 atoms, 9 bands, 445 irreducible k-points): 7 s on 4 vCPUs (Intel Xeon).", "Together these used 46 vCPU-minutes."]}}